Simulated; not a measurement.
{"material": "amorphous Nb₀.₉Ta₀.₁O₂.₅ on GaN", "family": "amorphous insulators on GaN and silicon carbide", "design": {"channel": "GaN", "host": "Nb", "guest": "Ta", "share": 0.1, "nitrogen": 0}, "what": "one periodic stack of amorphous Nb₀.₉Ta₀.₁O₂.₅ and GaN(0001), with two interfaces", "formula": "Ga120Nb27Ta3H18N120O84", "method": "Quenched from the melt with the learned potential PET-MAD, and partly relaxed in r²SCAN with the channel's inner planes held. The barriers use this stack's line-up, HSE06 edges for the channel, and dielectric-dependent PBE0 edges for the vibrating glass. The channel is two mirrored halves, whose backs are capped with hydrogen and face each other across a gap.", "check_against_measurements": {"summary": "Barriers for holes were compared with 18 photoemission values from three groups, mostly of simple oxides on GaN. A change of insulator within one group's values was 0.63 eV off, against 1.03 eV for predicting no change, but among the metal oxides alone it was hardly better than predicting no change. Barriers for electrons failed the same check (1.6 eV off, no better than no change), and oxynitrides, the interface's own dipole and the other properties are unchecked.", "properties": {"barrier for holes": {"bar": "missed, with an error in a change of 0.63 eV, where 0.5 was allowed and predicting no change gives 1.03", "least_change_taken_as_resolved": "0.65 eV"}}, "failed": {"barrier for electrons": "an error in a change of 1.63 eV, against a bar of 0.50 and 1.60 for predicting no change"}}, "known_limit": "Against 12 measured cases on GaN and SiC, ten of this method's conduction edges were within about 0.8 eV, as often high as low. MgO's was about 3 eV too low, and that of an oxide of Al and Ti 1.5 eV too high. So a change in the barrier for electrons between insulators was no better than predicting none.", "caveats": ["By our own rule, a cell is partly crystallised if its cations' strongest Bragg peak is over half a perfect crystal's. Glassy ones have 0.15 to 0.4 of it, and some lie between.", "The hybrid's gaps of these glasses can miss those of real films by about 2 eV either way. Silica's is 9.9 eV against a measured 8.9 (Afanas'ev and Stesmans, 2000), and MgO's barriers on GaN are 2.3 eV for holes and 0.1 for electrons, against a measured 1.2 and 2.8 (Supardan and colleagues, 2019)."], "quench_ps": 14.4, "partly_crystallised": false, "strongest_bragg_peak_of_the_cations": 0.224, "barriers_ev": {"electrons": 0.485, "holes": 1.703}, "r2scan_gap_at_one_k_point_ev": 2.1, "largest_force_left_ev_angstrom": 0.057, "structure_from_learned_potential": {"lattice_angstrom": [[9.567, 5.524, 0.0], [-9.567, 5.524, 0.0], [0.0, 0.0, 51.415]], "sites_fractional": [["Ga", 0.999, 0.5048, 0.5447], ["Ga", 0.1643, 0.8315, 0.5447], ["Ga", 0.0001, 0.999, 0.5456], ["Ga", 0.1685, 0.3324, 0.5455], ["Ga", 0.3288, 0.6644, 0.546], ["Ga", 0.3321, 0.1641, 0.5432], ["Ga", 0.4953, 0.4944, 0.5463], ["Ga", 0.6657, 0.8352, 0.5468], ["Ga", 0.5, 0.0011, 0.5464], ["Ga", 0.666, 0.3315, 0.5459], ["Ga", 0.8258, 0.6631, 0.5463], ["Ga", 0.8414, 0.1734, 0.5462], ["N", 0.1667, 0.6682, 0.5321], ["N", 0.3327, 0.9969, 0.5323], ["N", 0.1637, 0.1641, 0.5324], ["N", 0.333, 0.4998, 0.5335], ["N", 0.4981, 0.8327, 0.5345], ["N", 0.5003, 0.3311, 0.5325], ["N", 0.66, 0.6662, 0.5336], ["N", 0.8336, 0.0021, 0.5337], ["N", 0.6701, 0.1665, 0.5343], ["N", 0.8294, 0.4993, 0.5329], ["N", 0.9949, 0.8292, 0.5338], ["N", 0.0054, 0.3402, 0.5329], ["Ga", 0.1669, 0.6668, 0.4948], ["Ga", 0.3335, 0.9992, 0.4949], ["Ga", 0.1659, 0.1663, 0.4948], ["Ga", 0.3335, 0.5001, 0.4955], ["Ga", 0.4998, 0.8331, 0.4959], ["Ga", 0.5007, 0.3337, 0.495], ["Ga", 0.6655, 0.6666, 0.4957], ["Ga", 0.8332, 0.0003, 0.4956], ["Ga", 0.6673, 0.1668, 0.4958], ["Ga", 0.8328, 0.5001, 0.4953], ["Ga", 0.9991, 0.8324, 0.4955], ["Ga", 0.001, 0.3344, 0.4952], ["N", 0.0, 0.5, 0.4827], ["N", 0.1667, 0.8333, 0.4827], ["N", 0.0, 0.0, 0.4827], ["N", 0.1667, 0.3333, 0.4827], ["N", 0.3333, 0.6667, 0.4827], ["N", 0.3333, 0.1667, 0.4827], ["N", 0.5, 0.5, 0.4827], ["N", 0.6667, 0.8333, 0.4827], ["N", 0.5, 0.0, 0.4827], ["N", 0.6667, 0.3333, 0.4827], ["N", 0.8333, 0.6667, 0.4827], ["N", 0.8333, 0.1667, 0.4827], ["Ga", 0.0, 0.5, 0.4447], ["Ga", 0.1667, 0.8333, 0.4447], ["Ga", 0.0, 0.0, 0.4447], ["Ga", 0.1667, 0.3333, 0.4447], ["Ga", 0.3333, 0.6667, 0.4447], ["Ga", 0.3333, 0.1667, 0.4447], ["Ga", 0.5, 0.5, 0.4447], ["Ga", 0.6667, 0.8333, 0.4447], ["Ga", 0.5, 0.0, 0.4447], ["Ga", 0.6667, 0.3333, 0.4447], ["Ga", 0.8333, 0.6667, 0.4447], ["Ga", 0.8333, 0.1667, 0.4447], ["N", 0.1667, 0.6667, 0.4322], ["N", 0.3333, 1.0, 0.4322], ["N", 0.1667, 0.1667, 0.4322], ["N", 0.3333, 0.5, 0.4322], ["N", 0.5, 0.8333, 0.4322], ["N", 0.5, 0.3333, 0.4322], ["N", 0.6667, 0.6667, 0.4322], ["N", 0.8333, 1.0, 0.4322], ["N", 0.6667, 0.1667, 0.4322], ["N", 0.8333, 0.5, 0.4322], ["N", 0.0, 0.8333, 0.4322], ["N", 1.0, 0.3333, 0.4322], ["Ga", 0.1667, 0.6667, 0.3942], ["Ga", 0.3333, 1.0, 0.3942], ["Ga", 0.1667, 0.1667, 0.3942], ["Ga", 0.3333, 0.5, 0.3942], ["Ga", 0.5, 0.8333, 0.3942], ["Ga", 0.5, 0.3333, 0.3942], ["Ga", 0.6667, 0.6667, 0.3942], ["Ga", 0.8333, 1.0, 0.3942], ["Ga", 0.6667, 0.1667, 0.3942], ["Ga", 0.8333, 0.5, 0.3942], ["Ga", 0.0, 0.8333, 0.3942], ["Ga", 1.0, 0.3333, 0.3942], ["N", 0.0, 0.5, 0.3817], ["N", 0.1667, 0.8333, 0.3817], ["N", 0.0, 0.0, 0.3817], ["N", 0.1667, 0.3333, 0.3817], ["N", 0.3333, 0.6667, 0.3817], ["N", 0.3333, 0.1667, 0.3817], ["N", 0.5, 0.5, 0.3817], ["N", 0.6667, 0.8333, 0.3817], ["N", 0.5, 0.0, 0.3817], ["N", 0.6667, 0.3333, 0.3817], ["N", 0.8333, 0.6667, 0.3817], ["N", 0.8333, 0.1667, 0.3817], ["Ga", 0.0, 0.5, 0.3437], ["Ga", 0.1667, 0.8333, 0.3437], ["Ga", 0.0, 0.0, 0.3437], ["Ga", 0.1667, 0.3333, 0.3437], ["Ga", 0.3333, 0.6667, 0.3437], ["Ga", 0.3333, 0.1667, 0.3437], ["Ga", 0.5, 0.5, 0.3437], ["Ga", 0.6667, 0.8333, 0.3437], ["Ga", 0.5, 0.0, 0.3437], ["Ga", 0.6667, 0.3333, 0.3437], ["Ga", 0.8333, 0.6667, 0.3437], ["Ga", 0.8333, 0.1667, 0.3437], ["N", 0.1667, 0.6667, 0.3312], ["N", 0.3333, 1.0, 0.3312], ["N", 0.1667, 0.1667, 0.3312], ["N", 0.3333, 0.5, 0.3312], ["N", 0.5, 0.8333, 0.3312], ["N", 0.5, 0.3333, 0.3312], ["N", 0.6667, 0.6667, 0.3312], ["N", 0.8333, 1.0, 0.3312], ["N", 0.6667, 0.1667, 0.3312], ["N", 0.8333, 0.5, 0.3312], ["N", 0.0, 0.8333, 0.3312], ["N", 1.0, 0.3333, 0.3312], ["H", 0.3333, 1.0, 0.3114], ["H", 0.1667, 0.1667, 0.3114], ["H", 0.3333, 0.5, 0.3114], ["H", 0.5, 0.8333, 0.3114], ["H", 0.6667, 0.6667, 0.3114], ["H", 0.6667, 0.1667, 0.3114], ["H", 0.8333, 0.5, 0.3114], ["H", 0.0, 0.8333, 0.3114], ["H", 1.0, 0.3333, 0.3114], ["Ga", 0.0027, 0.5048, 0.999], ["Ga", 0.1663, 0.8339, 0.9998], ["Ga", 0.0018, 0.0021, 0.0011], ["Ga", 0.1758, 0.3379, 0.9982], ["Ga", 0.3366, 0.6657, 0.0022], ["Ga", 0.3336, 0.1655, 0.0009], ["Ga", 0.5012, 0.4987, 0.003], ["Ga", 0.6651, 0.8348, 0.9998], ["Ga", 0.5013, 0.0002, 0.0013], ["Ga", 0.6683, 0.3346, 0.0014], ["Ga", 0.8326, 0.6669, 0.0], ["Ga", 0.8359, 0.1672, 0.9986], ["N", 0.1694, 0.6687, 0.0123], ["N", 0.3332, 0.9981, 0.0129], ["N", 0.1693, 0.1702, 0.0126], ["N", 0.3347, 0.4987, 0.0144], ["N", 0.501, 0.8351, 0.0134], ["N", 0.4998, 0.3304, 0.0137], ["N", 0.6682, 0.6704, 0.0126], ["N", 0.8342, 0.0013, 0.0121], ["N", 0.6712, 0.1685, 0.0126], ["N", 0.835, 0.5009, 0.0127], ["N", 0.9988, 0.8331, 0.0127], ["N", 0.0042, 0.3358, 0.0099], ["Ga", 0.1669, 0.6671, 0.0503], ["Ga", 0.3331, 0.9994, 0.0506], ["Ga", 0.1674, 0.168, 0.0504], ["Ga", 0.3327, 0.4991, 0.0513], ["Ga", 0.5004, 0.8336, 0.0509], ["Ga", 0.4997, 0.3324, 0.0511], ["Ga", 0.6675, 0.6681, 0.0506], ["Ga", 0.8334, 0.0004, 0.0502], ["Ga", 0.6678, 0.167, 0.0505], ["Ga", 0.8339, 0.5003, 0.0505], ["Ga", 0.9999, 0.8332, 0.0505], ["Ga", 0.0009, 0.3337, 0.0493], ["N", 0.0, 0.5, 0.063], ["N", 0.1667, 0.8333, 0.063], ["N", 0.0, 0.0, 0.063], ["N", 0.1667, 0.3333, 0.063], ["N", 0.3333, 0.6667, 0.063], ["N", 0.3333, 0.1667, 0.063], ["N", 0.5, 0.5, 0.063], ["N", 0.6667, 0.8333, 0.063], ["N", 0.5, 0.0, 0.063], ["N", 0.6667, 0.3333, 0.063], ["N", 0.8333, 0.6667, 0.063], ["N", 0.8333, 0.1667, 0.063], ["Ga", 0.0, 0.5, 0.101], ["Ga", 0.1667, 0.8333, 0.101], ["Ga", 0.0, 0.0, 0.101], ["Ga", 0.1667, 0.3333, 0.101], ["Ga", 0.3333, 0.6667, 0.101], ["Ga", 0.3333, 0.1667, 0.101], ["Ga", 0.5, 0.5, 0.101], ["Ga", 0.6667, 0.8333, 0.101], ["Ga", 0.5, 0.0, 0.101], ["Ga", 0.6667, 0.3333, 0.101], ["Ga", 0.8333, 0.6667, 0.101], ["Ga", 0.8333, 0.1667, 0.101], ["N", 0.1667, 0.6667, 0.1135], ["N", 0.3333, 1.0, 0.1135], ["N", 0.1667, 0.1667, 0.1135], ["N", 0.3333, 0.5, 0.1135], ["N", 0.5, 0.8333, 0.1135], ["N", 0.5, 0.3333, 0.1135], ["N", 0.6667, 0.6667, 0.1135], ["N", 0.8333, 1.0, 0.1135], ["N", 0.6667, 0.1667, 0.1135], ["N", 0.8333, 0.5, 0.1135], ["N", 0.0, 0.8333, 0.1135], ["N", 1.0, 0.3333, 0.1135], ["Ga", 0.1667, 0.6667, 0.1515], ["Ga", 0.3333, 1.0, 0.1515], ["Ga", 0.1667, 0.1667, 0.1515], ["Ga", 0.3333, 0.5, 0.1515], ["Ga", 0.5, 0.8333, 0.1515], ["Ga", 0.5, 0.3333, 0.1515], ["Ga", 0.6667, 0.6667, 0.1515], ["Ga", 0.8333, 1.0, 0.1515], ["Ga", 0.6667, 0.1667, 0.1515], ["Ga", 0.8333, 0.5, 0.1515], ["Ga", 0.0, 0.8333, 0.1515], ["Ga", 1.0, 0.3333, 0.1515], ["N", 0.0, 0.5, 0.164], ["N", 0.1667, 0.8333, 0.164], ["N", 0.0, 0.0, 0.164], ["N", 0.1667, 0.3333, 0.164], ["N", 0.3333, 0.6667, 0.164], ["N", 0.3333, 0.1667, 0.164], ["N", 0.5, 0.5, 0.164], ["N", 0.6667, 0.8333, 0.164], ["N", 0.5, 0.0, 0.164], ["N", 0.6667, 0.3333, 0.164], ["N", 0.8333, 0.6667, 0.164], ["N", 0.8333, 0.1667, 0.164], ["Ga", 0.0, 0.5, 0.2021], ["Ga", 0.1667, 0.8333, 0.2021], ["Ga", 0.0, 0.0, 0.2021], ["Ga", 0.1667, 0.3333, 0.2021], ["Ga", 0.3333, 0.6667, 0.2021], ["Ga", 0.3333, 0.1667, 0.2021], ["Ga", 0.5, 0.5, 0.2021], ["Ga", 0.6667, 0.8333, 0.2021], ["Ga", 0.5, 0.0, 0.2021], ["Ga", 0.6667, 0.3333, 0.2021], ["Ga", 0.8333, 0.6667, 0.2021], ["Ga", 0.8333, 0.1667, 0.2021], ["N", 0.1667, 0.6667, 0.2145], ["N", 0.3333, 1.0, 0.2145], ["N", 0.1667, 0.1667, 0.2145], ["N", 0.3333, 0.5, 0.2145], ["N", 0.5, 0.8333, 0.2145], ["N", 0.5, 0.3333, 0.2145], ["N", 0.6667, 0.6667, 0.2145], ["N", 0.8333, 1.0, 0.2145], ["N", 0.6667, 0.1667, 0.2145], ["N", 0.8333, 0.5, 0.2145], ["N", 0.0, 0.8333, 0.2145], ["N", 1.0, 0.3333, 0.2145], ["H", 0.3333, 1.0, 0.2343], ["H", 0.1667, 0.1667, 0.2343], ["H", 0.3333, 0.5, 0.2343], ["H", 0.5, 0.8333, 0.2343], ["H", 0.6667, 0.6667, 0.2343], ["H", 0.6667, 0.1667, 0.2343], ["H", 0.8333, 0.5, 0.2343], ["H", 0.0, 0.8333, 0.2343], ["H", 1.0, 0.3333, 0.2343], ["O", 0.0025, 0.5531, 0.5793], ["O", 0.5834, 0.1817, 0.8185], ["Nb", 0.8276, 0.6796, 0.7674], ["O", 0.6133, 0.1292, 0.923], ["Ta", 0.5068, 0.1789, 0.9438], ["O", 0.4866, 0.3719, 0.6247], ["O", 0.5788, 0.5972, 0.9248], ["Nb", 0.1011, 0.6162, 0.7945], ["O", 0.7662, 0.6713, 0.8071], ["O", 0.1414, 0.8239, 0.7134], ["O", 0.144, 0.6912, 0.9164], ["O", 0.2082, 0.145, 0.7471], ["O", 0.63, 0.5653, 0.767], ["O", 0.6726, 0.3462, 0.5822], ["Nb", 0.6511, 0.9102, 0.8727], ["O", 0.5779, 0.4292, 0.8326], ["O", 0.1836, 0.307, 0.5812], ["O", 0.0653, 0.4356, 0.7826], ["O", 0.0211, 0.8507, 0.9245], ["Nb", 0.9843, 0.7981, 0.7022], ["Nb", 0.6523, 0.0507, 0.81], ["O", 0.575, 0.9405, 0.8392], ["O", 0.5337, 0.3334, 0.9232], ["O", 0.8329, 0.5569, 0.9209], ["Nb", 0.2817, 0.1836, 0.7821], ["O", 0.2896, 0.42, 0.9117], ["Nb", 0.6741, 0.0108, 0.9436], ["O", 0.176, 0.1461, 0.9164], ["O", 0.0658, 0.7251, 0.8221], ["Nb", 0.3247, 0.2607, 0.607], ["O", 0.1373, 0.8387, 0.9644], ["O", 0.6539, 0.8651, 0.9647], ["O", 0.3425, 0.9234, 0.8178], ["O", 0.5376, 0.9495, 0.7819], ["Nb", 0.3569, 0.9393, 0.783], ["O", 0.0088, 0.5511, 0.9643], ["Nb", 0.3759, 0.0402, 0.8855], ["O", 0.4745, 0.717, 0.8692], ["O", 0.3907, 0.6761, 0.9217], ["Ta", 0.5798, 0.5456, 0.8037], ["O", 0.0443, 0.6781, 0.6303], ["O", 0.3064, 0.816, 0.6201], ["O", 0.3074, 0.4123, 0.8555], ["Nb", 0.0089, 0.0438, 0.7498], ["O", 0.0302, 0.0279, 0.9657], ["Nb", 0.1443, 0.0109, 0.942], ["O", 0.9073, 0.8783, 0.7697], ["Ta", 0.4868, 0.2391, 0.8396], ["O", 0.8171, 0.0327, 0.8115], ["O", 0.3337, 0.1364, 0.9651], ["O", 0.4893, 0.0164, 0.582], ["Nb", 0.9678, 0.2442, 0.7906], ["O", 0.9293, 0.1553, 0.7552], ["O", 0.0867, 0.4485, 0.6188], ["O", 0.8232, 0.7965, 0.6288], ["O", 0.5215, 0.0238, 0.9654], ["O", 0.0612, 0.1799, 0.874], ["O", 0.9872, 0.9821, 0.5818], ["Nb", 0.6646, 0.5127, 0.9393], ["O", 0.2255, 0.9421, 0.8637], ["O", 0.2217, 0.5998, 0.8201], ["Nb", 0.0373, 0.2695, 0.6068], ["O", 0.6439, 0.3324, 0.9657], ["O", 0.8558, 0.6854, 0.7323], ["O", 0.6899, 0.9443, 0.9097], ["O", 0.0218, 0.9729, 0.8358], ["O", 0.3164, 0.1384, 0.5783], ["Nb", 0.3797, 0.523, 0.9456], ["Nb", 0.3415, 0.5837, 0.8448], ["O", 0.933, 0.5952, 0.7789], ["O", 0.232, 0.3713, 0.9635], ["O", 0.1732, 0.8319, 0.5809], ["O", 0.3662, 0.2219, 0.8747], ["O", 0.7928, 0.107, 0.8631], ["O", 0.2043, 0.5767, 0.8713], ["O", 0.8201, 0.6484, 0.9643], ["Nb", 0.1477, 0.9175, 0.8269], ["O", 0.4764, 0.4469, 0.5813], ["Nb", 0.2397, 0.2788, 0.8879], ["O", 0.4234, 0.8979, 0.8892], ["Nb", 0.91, 0.6954, 0.6477], ["O", 0.7541, 0.5297, 0.6314], ["O", 0.4138, 0.1198, 0.7712], ["Nb", 0.8392, 0.9253, 0.6046], ["O", 0.0093, 0.8693, 0.6671], ["O", 0.3681, 0.6471, 0.968], ["O", 0.8831, 0.6211, 0.6811], ["O", 0.7958, 0.2307, 0.7936], ["Nb", 0.9321, 0.0883, 0.8457], ["Nb", 0.2952, 0.7057, 0.8972], ["O", 0.7708, 0.6415, 0.5809], ["O", 0.3118, 0.149, 0.823], ["Nb", 0.6535, 0.4788, 0.6003], ["O", 0.1739, 0.958, 0.7899], ["O", 0.2855, 0.6406, 0.581], ["O", 0.317, 0.0952, 0.6242], ["O", 0.0215, 0.2601, 0.8271], ["O", 0.1773, 0.2465, 0.6271], ["O", 0.7815, 0.8757, 0.8612], ["O", 0.9055, 0.2229, 0.5801], ["O", 0.8942, 0.0927, 0.6232], ["O", 0.5132, 0.494, 0.9673], ["O", 0.4862, 0.631, 0.8178], ["Nb", 0.3293, 0.9676, 0.6013], ["Nb", 0.0009, 0.674, 0.9405], ["O", 0.5413, 0.1567, 0.8678], ["O", 0.1003, 0.1606, 0.7889], ["O", 0.3359, 0.041, 0.9216], ["O", 0.8211, 0.1499, 0.962], ["O", 0.9649, 0.9587, 0.718], ["Nb", 0.1471, 0.6334, 0.603], ["O", 0.4069, 0.3675, 0.7893], ["O", 0.6852, 0.864, 0.5828], ["O", 0.2303, 0.7467, 0.7719]]}, "structure_after_r2scan": {"lattice_angstrom": [[9.567, 5.524, 0.0], [-9.567, 5.524, 0.0], [0.0, 0.0, 51.415]], "sites_fractional": [["Ga", 0.0004, 0.5058, 0.5447], ["Ga", 0.1661, 0.8325, 0.5448], ["Ga", 0.0005, 0.9991, 0.5455], ["Ga", 0.1689, 0.3325, 0.5455], ["Ga", 0.3299, 0.6645, 0.5458], ["Ga", 0.3328, 0.1647, 0.5434], ["Ga", 0.497, 0.4953, 0.5461], ["Ga", 0.667, 0.836, 0.5467], ["Ga", 0.5009, 0.002, 0.546], ["Ga", 0.6666, 0.3323, 0.5456], ["Ga", 0.8271, 0.6635, 0.5461], ["Ga", 0.8423, 0.174, 0.5462], ["N", 0.168, 0.6691, 0.532], ["N", 0.3336, 0.998, 0.5322], ["N", 0.1644, 0.1645, 0.5325], ["N", 0.3339, 0.4998, 0.5335], ["N", 0.4992, 0.8333, 0.5345], ["N", 0.501, 0.3315, 0.5324], ["N", 0.6617, 0.6671, 0.5336], ["N", 0.8348, 0.0029, 0.5337], ["N", 0.6713, 0.1674, 0.5342], ["N", 0.8307, 0.4999, 0.5329], ["N", 0.9964, 0.8299, 0.5339], ["N", 0.0064, 0.3409, 0.5329], ["Ga", 0.1671, 0.667, 0.4948], ["Ga", 0.3335, 0.9994, 0.4949], ["Ga", 0.1659, 0.1663, 0.4949], ["Ga", 0.3336, 0.5001, 0.4955], ["Ga", 0.4999, 0.8332, 0.4959], ["Ga", 0.5006, 0.3336, 0.495], ["Ga", 0.6657, 0.6668, 0.4957], ["Ga", 0.8334, 0.0004, 0.4956], ["Ga", 0.6675, 0.1669, 0.4957], ["Ga", 0.8329, 0.5002, 0.4952], ["Ga", 0.9993, 0.8325, 0.4955], ["Ga", 0.0012, 0.3347, 0.4952], ["N", 0.0, 0.5, 0.4827], ["N", 0.1667, 0.8333, 0.4827], ["N", 0.0, 0.0, 0.4827], ["N", 0.1667, 0.3333, 0.4827], ["N", 0.3333, 0.6667, 0.4827], ["N", 0.3333, 0.1667, 0.4827], ["N", 0.5, 0.5, 0.4827], ["N", 0.6667, 0.8333, 0.4827], ["N", 0.5, 0.0, 0.4827], ["N", 0.6667, 0.3333, 0.4827], ["N", 0.8333, 0.6667, 0.4827], ["N", 0.8333, 0.1667, 0.4827], ["Ga", 0.0, 0.5, 0.4447], ["Ga", 0.1667, 0.8333, 0.4447], ["Ga", 0.0, 0.0, 0.4447], ["Ga", 0.1667, 0.3333, 0.4447], ["Ga", 0.3333, 0.6667, 0.4447], ["Ga", 0.3333, 0.1667, 0.4447], ["Ga", 0.5, 0.5, 0.4447], ["Ga", 0.6667, 0.8333, 0.4447], ["Ga", 0.5, 0.0, 0.4447], ["Ga", 0.6667, 0.3333, 0.4447], ["Ga", 0.8333, 0.6667, 0.4447], ["Ga", 0.8333, 0.1667, 0.4447], ["N", 0.1667, 0.6667, 0.4322], ["N", 0.3333, 1.0, 0.4322], ["N", 0.1667, 0.1667, 0.4322], ["N", 0.3333, 0.5, 0.4322], ["N", 0.5, 0.8333, 0.4322], ["N", 0.5, 0.3333, 0.4322], ["N", 0.6667, 0.6667, 0.4322], ["N", 0.8333, 1.0, 0.4322], ["N", 0.6667, 0.1667, 0.4322], ["N", 0.8333, 0.5, 0.4322], ["N", 0.0, 0.8333, 0.4322], ["N", 1.0, 0.3333, 0.4322], ["Ga", 0.1667, 0.6667, 0.3942], ["Ga", 0.3333, 1.0, 0.3942], ["Ga", 0.1667, 0.1667, 0.3942], ["Ga", 0.3333, 0.5, 0.3942], ["Ga", 0.5, 0.8333, 0.3942], ["Ga", 0.5, 0.3333, 0.3942], ["Ga", 0.6667, 0.6667, 0.3942], ["Ga", 0.8333, 1.0, 0.3942], ["Ga", 0.6667, 0.1667, 0.3942], ["Ga", 0.8333, 0.5, 0.3942], ["Ga", 0.0, 0.8333, 0.3942], ["Ga", 1.0, 0.3333, 0.3942], ["N", 0.0, 0.5, 0.3817], ["N", 0.1667, 0.8333, 0.3817], ["N", 0.0, 0.0, 0.3817], ["N", 0.1667, 0.3333, 0.3817], ["N", 0.3333, 0.6667, 0.3817], ["N", 0.3333, 0.1667, 0.3817], ["N", 0.5, 0.5, 0.3817], ["N", 0.6667, 0.8333, 0.3817], ["N", 0.5, 0.0, 0.3817], ["N", 0.6667, 0.3333, 0.3817], ["N", 0.8333, 0.6667, 0.3817], ["N", 0.8333, 0.1667, 0.3817], ["Ga", 0.0, 0.5, 0.3437], ["Ga", 0.1667, 0.8333, 0.3437], ["Ga", 0.0, 0.0, 0.3437], ["Ga", 0.1667, 0.3333, 0.3437], ["Ga", 0.3333, 0.6667, 0.3437], ["Ga", 0.3333, 0.1667, 0.3437], ["Ga", 0.5, 0.5, 0.3437], ["Ga", 0.6667, 0.8333, 0.3437], ["Ga", 0.5, 0.0, 0.3437], ["Ga", 0.6667, 0.3333, 0.3437], ["Ga", 0.8333, 0.6667, 0.3437], ["Ga", 0.8333, 0.1667, 0.3437], ["N", 0.1667, 0.6667, 0.3312], ["N", 0.3333, 1.0, 0.3312], ["N", 0.1667, 0.1667, 0.3312], ["N", 0.3333, 0.5, 0.3312], ["N", 0.5, 0.8333, 0.3312], ["N", 0.5, 0.3333, 0.3312], ["N", 0.6667, 0.6667, 0.3312], ["N", 0.8333, 1.0, 0.3312], ["N", 0.6667, 0.1667, 0.3312], ["N", 0.8333, 0.5, 0.3312], ["N", 0.0, 0.8333, 0.3312], ["N", 1.0, 0.3333, 0.3312], ["H", 0.3333, 1.0, 0.3114], ["H", 0.1667, 0.1667, 0.3114], ["H", 0.3333, 0.5, 0.3114], ["H", 0.5, 0.8333, 0.3114], ["H", 0.6667, 0.6667, 0.3114], ["H", 0.6667, 0.1667, 0.3114], ["H", 0.8333, 0.5, 0.3114], ["H", 0.0, 0.8333, 0.3114], ["H", 1.0, 0.3333, 0.3114], ["Ga", 0.001, 0.5037, 0.9989], ["Ga", 0.1648, 0.8327, 0.9995], ["Ga", 0.0002, 0.0011, 0.0011], ["Ga", 0.1735, 0.3364, 0.9985], ["Ga", 0.3354, 0.6645, 0.0018], ["Ga", 0.3317, 0.1642, 0.0009], ["Ga", 0.4997, 0.4976, 0.0029], ["Ga", 0.6638, 0.8342, 0.9997], ["Ga", 0.4998, 0.9992, 0.0015], ["Ga", 0.6665, 0.3333, 0.0013], ["Ga", 0.8311, 0.6657, 0.9997], ["Ga", 0.8341, 0.1661, 0.9983], ["N", 0.1681, 0.6677, 0.0121], ["N", 0.3316, 0.997, 0.0128], ["N", 0.1678, 0.169, 0.0126], ["N", 0.3337, 0.4979, 0.0142], ["N", 0.4995, 0.8338, 0.0133], ["N", 0.4984, 0.3294, 0.0136], ["N", 0.667, 0.6695, 0.0124], ["N", 0.8329, 0.0008, 0.012], ["N", 0.67, 0.1676, 0.0125], ["N", 0.8335, 0.5, 0.0125], ["N", 0.9976, 0.832, 0.0125], ["N", 0.0024, 0.3348, 0.0099], ["Ga", 0.1668, 0.6671, 0.0502], ["Ga", 0.3328, 0.9992, 0.0506], ["Ga", 0.1672, 0.1678, 0.0504], ["Ga", 0.3327, 0.4992, 0.0513], ["Ga", 0.5001, 0.8334, 0.0509], ["Ga", 0.4996, 0.3323, 0.0511], ["Ga", 0.6675, 0.668, 0.0505], ["Ga", 0.8331, 0.0003, 0.0502], ["Ga", 0.6677, 0.167, 0.0504], ["Ga", 0.8337, 0.5003, 0.0504], ["Ga", 0.9996, 0.833, 0.0504], ["Ga", 0.0005, 0.3336, 0.0493], ["N", 0.0, 0.5, 0.063], ["N", 0.1667, 0.8333, 0.063], ["N", 0.0, 0.0, 0.063], ["N", 0.1667, 0.3333, 0.063], ["N", 0.3333, 0.6667, 0.063], ["N", 0.3333, 0.1667, 0.063], ["N", 0.5, 0.5, 0.063], ["N", 0.6667, 0.8333, 0.063], ["N", 0.5, 0.0, 0.063], ["N", 0.6667, 0.3333, 0.063], ["N", 0.8333, 0.6667, 0.063], ["N", 0.8333, 0.1667, 0.063], ["Ga", 0.0, 0.5, 0.101], ["Ga", 0.1667, 0.8333, 0.101], ["Ga", 0.0, 0.0, 0.101], ["Ga", 0.1667, 0.3333, 0.101], ["Ga", 0.3333, 0.6667, 0.101], ["Ga", 0.3333, 0.1667, 0.101], ["Ga", 0.5, 0.5, 0.101], ["Ga", 0.6667, 0.8333, 0.101], ["Ga", 0.5, 0.0, 0.101], ["Ga", 0.6667, 0.3333, 0.101], ["Ga", 0.8333, 0.6667, 0.101], ["Ga", 0.8333, 0.1667, 0.101], ["N", 0.1667, 0.6667, 0.1135], ["N", 0.3333, 1.0, 0.1135], ["N", 0.1667, 0.1667, 0.1135], ["N", 0.3333, 0.5, 0.1135], ["N", 0.5, 0.8333, 0.1135], ["N", 0.5, 0.3333, 0.1135], ["N", 0.6667, 0.6667, 0.1135], ["N", 0.8333, 1.0, 0.1135], ["N", 0.6667, 0.1667, 0.1135], ["N", 0.8333, 0.5, 0.1135], ["N", 0.0, 0.8333, 0.1135], ["N", 1.0, 0.3333, 0.1135], ["Ga", 0.1667, 0.6667, 0.1515], ["Ga", 0.3333, 1.0, 0.1515], ["Ga", 0.1667, 0.1667, 0.1515], ["Ga", 0.3333, 0.5, 0.1515], ["Ga", 0.5, 0.8333, 0.1515], ["Ga", 0.5, 0.3333, 0.1515], ["Ga", 0.6667, 0.6667, 0.1515], ["Ga", 0.8333, 1.0, 0.1515], ["Ga", 0.6667, 0.1667, 0.1515], ["Ga", 0.8333, 0.5, 0.1515], ["Ga", 0.0, 0.8333, 0.1515], ["Ga", 1.0, 0.3333, 0.1515], ["N", 0.0, 0.5, 0.164], ["N", 0.1667, 0.8333, 0.164], ["N", 0.0, 0.0, 0.164], ["N", 0.1667, 0.3333, 0.164], ["N", 0.3333, 0.6667, 0.164], ["N", 0.3333, 0.1667, 0.164], ["N", 0.5, 0.5, 0.164], ["N", 0.6667, 0.8333, 0.164], ["N", 0.5, 0.0, 0.164], ["N", 0.6667, 0.3333, 0.164], ["N", 0.8333, 0.6667, 0.164], ["N", 0.8333, 0.1667, 0.164], ["Ga", 0.0, 0.5, 0.2021], ["Ga", 0.1667, 0.8333, 0.2021], ["Ga", 0.0, 0.0, 0.2021], ["Ga", 0.1667, 0.3333, 0.2021], ["Ga", 0.3333, 0.6667, 0.2021], ["Ga", 0.3333, 0.1667, 0.2021], ["Ga", 0.5, 0.5, 0.2021], ["Ga", 0.6667, 0.8333, 0.2021], ["Ga", 0.5, 0.0, 0.2021], ["Ga", 0.6667, 0.3333, 0.2021], ["Ga", 0.8333, 0.6667, 0.2021], ["Ga", 0.8333, 0.1667, 0.2021], ["N", 0.1667, 0.6667, 0.2145], ["N", 0.3333, 1.0, 0.2145], ["N", 0.1667, 0.1667, 0.2145], ["N", 0.3333, 0.5, 0.2145], ["N", 0.5, 0.8333, 0.2145], ["N", 0.5, 0.3333, 0.2145], ["N", 0.6667, 0.6667, 0.2145], ["N", 0.8333, 1.0, 0.2145], ["N", 0.6667, 0.1667, 0.2145], ["N", 0.8333, 0.5, 0.2145], ["N", 0.0, 0.8333, 0.2145], ["N", 1.0, 0.3333, 0.2145], ["H", 0.3333, 1.0, 0.2343], ["H", 0.1667, 0.1667, 0.2343], ["H", 0.3333, 0.5, 0.2343], ["H", 0.5, 0.8333, 0.2343], ["H", 0.6667, 0.6667, 0.2343], ["H", 0.6667, 0.1667, 0.2343], ["H", 0.8333, 0.5, 0.2343], ["H", 0.0, 0.8333, 0.2343], ["H", 1.0, 0.3333, 0.2343], ["O", 0.0067, 0.5553, 0.5791], ["O", 0.5628, 0.1679, 0.8186], ["Nb", 0.8142, 0.6669, 0.7668], ["O", 0.604, 0.1218, 0.9226], ["Ta", 0.5001, 0.1732, 0.944], ["O", 0.4889, 0.3788, 0.6249], ["O", 0.5739, 0.5901, 0.9244], ["Nb", 0.0851, 0.6021, 0.7948], ["O", 0.7501, 0.6636, 0.8064], ["O", 0.1346, 0.8294, 0.714], ["O", 0.1358, 0.6855, 0.916], ["O", 0.1906, 0.1282, 0.7468], ["O", 0.6172, 0.5482, 0.7665], ["O", 0.6723, 0.3466, 0.5819], ["Nb", 0.6381, 0.9015, 0.8731], ["O", 0.5658, 0.4185, 0.8323], ["O", 0.1841, 0.3086, 0.5811], ["O", 0.0509, 0.423, 0.7832], ["O", 0.0122, 0.8424, 0.9244], ["Nb", 0.9771, 0.7979, 0.7018], ["Nb", 0.6383, 0.0431, 0.8107], ["O", 0.561, 0.9302, 0.8394], ["O", 0.525, 0.3262, 0.9233], ["O", 0.8258, 0.5465, 0.9208], ["Nb", 0.2657, 0.1684, 0.7817], ["O", 0.2816, 0.4089, 0.9121], ["Nb", 0.6689, 0.0077, 0.9438], ["O", 0.1672, 0.1336, 0.916], ["O", 0.049, 0.7138, 0.822], ["Nb", 0.328, 0.2623, 0.6074], ["O", 0.1357, 0.8337, 0.9639], ["O", 0.6504, 0.8621, 0.9645], ["O", 0.3262, 0.9066, 0.8176], ["O", 0.5254, 0.9433, 0.7825], ["Nb", 0.3401, 0.9237, 0.7828], ["O", 0.0035, 0.5439, 0.9639], ["Nb", 0.3658, 0.0298, 0.8858], ["O", 0.4607, 0.7072, 0.8683], ["O", 0.3805, 0.6627, 0.9209], ["Ta", 0.5655, 0.5325, 0.8034], ["O", 0.0492, 0.6855, 0.6299], ["O", 0.3116, 0.8179, 0.6199], ["O", 0.2953, 0.3986, 0.8556], ["Nb", 0.9915, 0.0328, 0.7497], ["O", 0.025, 0.0217, 0.9657], ["Nb", 0.1378, 0.0017, 0.9421], ["O", 0.8952, 0.8674, 0.7693], ["Ta", 0.4695, 0.229, 0.8399], ["O", 0.8051, 0.0241, 0.8117], ["O", 0.328, 0.1324, 0.9651], ["O", 0.4907, 0.0184, 0.5815], ["Nb", 0.9518, 0.2298, 0.7913], ["O", 0.9101, 0.1441, 0.7563], ["O", 0.09, 0.4506, 0.6185], ["O", 0.8235, 0.7924, 0.6284], ["O", 0.5171, 0.0201, 0.9655], ["O", 0.0465, 0.172, 0.8747], ["O", 0.9875, 0.9829, 0.5818], ["Nb", 0.6588, 0.506, 0.9392], ["O", 0.216, 0.9287, 0.8639], ["O", 0.2069, 0.589, 0.8206], ["Nb", 0.0383, 0.2698, 0.6068], ["O", 0.6396, 0.3279, 0.9654], ["O", 0.8453, 0.6783, 0.7321], ["O", 0.6813, 0.9374, 0.9099], ["O", 0.0116, 0.9643, 0.8367], ["O", 0.3184, 0.1404, 0.5784], ["Nb", 0.3726, 0.5157, 0.9457], ["Nb", 0.3274, 0.5699, 0.8446], ["O", 0.9192, 0.5822, 0.7786], ["O", 0.2249, 0.366, 0.9636], ["O", 0.1785, 0.8352, 0.581], ["O", 0.3516, 0.2088, 0.8745], ["O", 0.7781, 0.0967, 0.8631], ["O", 0.1919, 0.563, 0.8717], ["O", 0.8165, 0.6451, 0.9639], ["Nb", 0.1348, 0.9052, 0.8274], ["O", 0.4805, 0.4503, 0.5812], ["Nb", 0.2271, 0.2692, 0.8881], ["O", 0.417, 0.8896, 0.8892], ["Nb", 0.9097, 0.6935, 0.6473], ["O", 0.7588, 0.5264, 0.6313], ["O", 0.3964, 0.1038, 0.7709], ["Nb", 0.8398, 0.9246, 0.6046], ["O", 0.006, 0.8694, 0.6671], ["O", 0.3632, 0.6438, 0.9675], ["O", 0.8834, 0.6208, 0.6811], ["O", 0.7843, 0.2262, 0.7959], ["Nb", 0.9197, 0.0776, 0.8462], ["Nb", 0.2857, 0.6958, 0.8968], ["O", 0.7737, 0.6418, 0.5808], ["O", 0.2964, 0.135, 0.8229], ["Nb", 0.6562, 0.4798, 0.6002], ["O", 0.1597, 0.9443, 0.7901], ["O", 0.2885, 0.6427, 0.5808], ["O", 0.3256, 0.1006, 0.6243], ["O", 0.0142, 0.2478, 0.8275], ["O", 0.1767, 0.2443, 0.6269], ["O", 0.7668, 0.8651, 0.8611], ["O", 0.9065, 0.2235, 0.5801], ["O", 0.8949, 0.0913, 0.6229], ["O", 0.5076, 0.489, 0.9672], ["O", 0.4661, 0.6137, 0.8168], ["Nb", 0.3338, 0.97, 0.6015], ["Nb", 0.993, 0.6663, 0.9403], ["O", 0.5288, 0.1471, 0.8676], ["O", 0.0852, 0.1466, 0.7887], ["O", 0.3291, 0.0322, 0.922], ["O", 0.8172, 0.1482, 0.9616], ["O", 0.9442, 0.9504, 0.7178], ["Nb", 0.1515, 0.6359, 0.603], ["O", 0.3938, 0.3514, 0.7888], ["O", 0.6875, 0.8654, 0.5826], ["O", 0.2141, 0.7313, 0.7718]]}, "definitions": "The barrier for holes is the channel's valence edge less the insulator's, and that for electrons is the insulator's conduction edge less the channel's. By our own rule, the glass's valence edge passes over one filled level for every 20 anions, which in oxides usually puts it 0.2 to 0.7 eV under the highest, and with nitrogen can put it further. Its conduction edge passes over up to as many empty levels that are spread over fewer than ten atoms.", "run_times": ["r²SCAN and HSE06 on the channel's crystal (4 atoms): 11 s on 16 vCPUs (Intel Xeon).", "melt, quench and vibrations of the glass with PET-MAD, 6 runs (98 atoms): 1,240 to 1,916 s each on 4 vCPUs (AMD EPYC, Intel Xeon).", "r²SCAN relaxation of the glass in the DFT code, 6 runs (98 atoms): 309 to 720 s each on 16 vCPUs (AMD EPYC, Intel Xeon).", "levels of the glass in the DFT code, once with HSE06 and twice with dielectric-dependent PBE0, 6 runs (98 atoms): 319 to 548 s each on 16 vCPUs (AMD EPYC, Intel Xeon).", "melt and quench of the insulator on the channel with PET-MAD, 10 runs (282 atoms): 625 to 2,022 s each on 16 vCPUs (AMD EPYC, Intel Xeon).", "r²SCAN relaxation of the stack in the DFT code, 10 runs (372 atoms): 559 to 1,070 s each on 16 vCPUs (AMD EPYC, Intel Xeon)."]}